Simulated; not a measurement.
{"formula": "CoPt2Zn", "space_group": "P4/mmm", "property": "Bader charges", "method": {"name": "r²SCAN, with Bader's analysis of the density", "program": "our DFT code", "known_error": "In our tests on over 100 crystals, our DFT code's and VASP's mean charges of an element differed by 0.01 e in the median, and by about 0.3 e at most, in perchlorates, where our DFT code's match a calculation with all the electrons."}, "notes": ["A Bader charge is not an oxidation state: in a salt it's usually smaller, and in an alloy it also counts how the atoms share the space.", "Our own script averages the atoms' charges, and gives any maximum of the density on a bond between two like atoms of a non-metal or metalloid to those atoms.", "Electrons between the atoms, as in an electride, count as an atom's unless the density has a maximum there.", "The values leave out spin–orbit coupling.", "The remaining notes are on the crystal's structure and ground state.", "r²SCAN puts the magnetic metals Cr, Fe and Co too low in energy beside many of their compounds, so one that has been made can seem unstable, most of all where that element is among its competing phases.", "r²SCAN can give a metal moments that are too large, or that the real one lacks, and can choose the wrong order."], "values": {"mean_charges_e": {"Co": 0.64, "Pt": -0.63, "Zn": 0.63}, "mean_basin_volumes_Å3": {"Co": 10.0, "Pt": 17.5, "Zn": 10.1}}, "structure": {"cell": {"a": 2.77, "c": 7.187}, "sites": [["Co", "1a", 0, 0, 0], ["Pt", "2h", 0.5, 0.5, 0.2474], ["Zn", "1b", 0, 0, 0.5]], "relaxed_in": "r²SCAN", "starting_structure": "a calculated one from the Alexandria database"}, "ground_state": {"method": "r²SCAN", "program": "our DFT code", "energy_above_hull_meV_per_atom": 14, "magnetic_order": "ferromagnetic"}, "run_times": {"this_property": ["Our DFT code, r²SCAN single point with Bader charges (4 atoms, 4,624 k-points, spin-polarised): 97 s on 4 vCPUs (AMD EPYC)."]}}